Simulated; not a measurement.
{"formula": "LaZnBiO", "space_group": "P4/nmm", "property": "phonon spectrum", "method": {"name": "harmonic phonons by finite displacements in r²SCAN", "program": "Our DFT code for the forces and phonopy 4.13 for the interpolation, with our own scripts for the force constants and sums", "known_error": "In our tests of r²SCAN, 11 of 136 crystals with a measured structure had an imaginary mode, and in 7 crystals whose lowest mode was at 20i to 73i cm⁻¹, VASP's lay within 9 cm⁻¹ of it."}, "notes": ["The zone's boundary is listed only where a wave doubles the cell.", "A negative frequency is an imaginary one.", "The vibrations are calculated without spin–orbit coupling, which can shift them with such heavy atoms.", "The remaining notes are on the crystal's structure and ground state.", "Without spin–orbit coupling, the gap in r²SCAN of a compound of Pb, Bi or Po can be far wider than the real one, as it is in PbTe and Bi₂Te₃.", "With spin–orbit coupling a gap in r²SCAN is usually too narrow, so it needn't be nearer the real one than the gap without."], "caution": "Some of these results are doubtful; see the notes after them.", "structure": {"origin_choice": 2, "cell": {"a": 4.274, "c": 9.781}, "sites": [["La", "2c", 0.25, 0.25, 0.3839], ["Zn", "2a", 0.75, 0.25, 0], ["Bi", "2c", 0.25, 0.25, 0.8168], ["O", "2b", 0.75, 0.25, 0.5]], "relaxed_in": "r²SCAN", "starting_structure": "a calculated one from the Alexandria database"}, "values": {"has_imaginary_modes": null, "highest_frequency_cm-1": 472, "optical_frequencies_at_gamma_cm-1": [33, 33, 54, 54, 64, 108, 112, 112, 118, 119, 119, 135, 135, 166, 178, 259, 259, 284, 369, 370, 370], "frequencies_at_zone_boundary_cm-1": {"Z": [-4, -4, 32, 32, 45, 55, 57, 57, 110, 110, 112, 118, 120, 120, 135, 135, 167, 188, 261, 261, 283, 369, 369, 472], "R": [34, 34, 43, 43, 68, 68, 92, 92, 101, 101, 125, 125, 127, 127, 154, 154, 173, 173, 288, 288, 316, 316, 411, 411], "X": [35, 35, 39, 39, 79, 79, 87, 87, 101, 101, 125, 125, 127, 127, 153, 153, 172, 172, 297, 297, 317, 317, 404, 404], "M": [37, 37, 61, 61, 94, 94, 95, 95, 100, 100, 111, 111, 140, 140, 159, 159, 195, 195, 251, 251, 259, 259, 466, 466], "A": [39, 39, 60, 60, 86, 86, 95, 95, 108, 108, 110, 110, 140, 140, 161, 161, 193, 193, 251, 251, 262, 262, 461, 461]}, "dispersion_cm-1": {"(ζ, 0, 0)": {"ζ = 0": [0, 0, 0, 33, 33, 54, 54, 64, 108, 112, 112, 118, 119, 119, 135, 135, 166, 178, 259, 259, 284, 369, 370, 370], "ζ = 1/12*": [-7, 13, 24, 35, 39, 56, 58, 64, 106, 113, 113, 118, 121, 123, 135, 135, 165, 176, 263, 270, 285, 354, 368, 382], "ζ = 1/8": [16, 18, 34, 38, 50, 59, 59, 64, 108, 113, 113, 118, 126, 132, 134, 136, 163, 172, 264, 282, 340, 345, 366, 392], "ζ = 1/4*": [27, 29, 42, 44, 48, 72, 74, 78, 101, 112, 113, 118, 132, 136, 137, 144, 162, 166, 285, 291, 317, 334, 351, 403], "ζ = 3/8*": [31, 38, 40, 44, 60, 83, 84, 92, 93, 107, 119, 122, 129, 132, 147, 154, 167, 169, 296, 300, 302, 334, 378, 411], "ζ = 1/2": [35, 35, 39, 39, 79, 79, 87, 87, 101, 101, 125, 125, 127, 127, 153, 153, 172, 172, 297, 297, 317, 317, 404, 404]}, "(ζ, ζ, 0)": {"ζ = 0": [0, 0, 0, 33, 33, 54, 54, 64, 108, 112, 112, 118, 119, 119, 135, 135, 166, 178, 259, 259, 284, 369, 370, 370], "ζ = 1/12*": [-10, 19, 31, 39, 42, 57, 62, 63, 106, 108, 119, 120, 121, 125, 134, 137, 163, 174, 257, 286, 289, 346, 364, 388], "ζ = 1/8*": [-4, 27, 41, 41, 50, 60, 62, 71, 105, 105, 119, 124, 125, 131, 132, 138, 162, 170, 255, 288, 320, 332, 356, 398], "ζ = 1/4*": [35, 43, 47, 52, 64, 71, 76, 93, 98, 100, 119, 123, 132, 140, 143, 157, 158, 171, 250, 286, 289, 320, 411, 430], "ζ = 3/8*": [38, 41, 57, 59, 82, 84, 93, 94, 96, 106, 109, 116, 138, 138, 155, 158, 183, 189, 248, 264, 272, 275, 456, 457], "ζ = 1/2": [37, 37, 61, 61, 94, 94, 95, 95, 100, 100, 111, 111, 140, 140, 159, 159, 195, 195, 251, 251, 259, 259, 466, 466]}, "(0, 0, ζ)": {"ζ = 0": [0, 0, 0, 33, 33, 54, 54, 64, 108, 112, 112, 118, 119, 119, 135, 135, 166, 178, 259, 259, 284, 369, 370, 370], "ζ = 1/8*": [2, 2, 14, 33, 33, 55, 55, 65, 108, 112, 112, 118, 119, 119, 135, 135, 162, 181, 260, 260, 284, 370, 370, 387], "ζ = 1/4*": [3, 3, 28, 32, 32, 56, 56, 64, 110, 111, 111, 118, 120, 120, 135, 135, 160, 185, 260, 260, 283, 370, 370, 425], "ζ = 3/8*": [-2, -2, 32, 32, 40, 57, 57, 59, 110, 110, 111, 118, 120, 120, 135, 135, 164, 187, 261, 261, 283, 369, 369, 459], "ζ = 1/2": [-4, -4, 32, 32, 45, 55, 57, 57, 110, 110, 112, 118, 120, 120, 135, 135, 167, 188, 261, 261, 283, 369, 369, 472]}}, "density_of_states": {"bin_width_cm-1": 25, "percent_of_modes": [1, 13, 9, 12, 15, 12, 10, 3, 0, 0, 5, 6, 3, 2, 2, 1, 2, 2, 1], "percent_imaginary": 0.1}, "mean_frequency_cm-1": null, "zero_point_energy_meV_per_atom": null, "vibrational_entropy_J_per_K_mol_atoms": null, "isochoric_heat_capacity_J_per_K_mol_atoms": null}, "ground_state": {"method": "r²SCAN", "program": "our DFT code", "energy_above_hull_meV_per_atom": 7, "magnetic_order": "none"}, "notes_on_the_results": {"notes": ["The force constants are from frozen waves at 7 distinct wavevectors, on a superlattice that is at least 12 Å across. The softest waves were calculated again with more k-points. One more wave was calculated, where the interpolation was imaginary.", "With so small a gap the electrons are smeared by 0.15 eV, as a metal's are, which can put some of them across it.", "The band gap in r²SCAN is too small for Born charges, so the LO–TO splitting is left out near Γ, and the top of each band of modes may be too low. So may the highest frequency, and any gap between the bands may be too wide or not be real.", "It isn't settled whether any mode is imaginary. The lowest calculated mode is 4i cm⁻¹ at Z. That mode's stiffness is within the calculation's noise of zero. It has 49% of its kinetic energy on Bi and 38% on La, and moves the atoms mostly perpendicular to c.", "The sums over the modes don't count as values, since they need every mode to be real, which is in doubt. With every imaginary mode taken as a real one of the same size, the sums over the zone give a mean frequency of 160 cm⁻¹, a zero-point energy of 29.7 meV per atom, and at 298 K an entropy of 38.6 and a heat capacity of 23.3 J/(K·mol of atoms). The lowest gap in the spectrum runs from 195 to 248 cm⁻¹.", "The dispersion's lines are in the reciprocal axes of the conventional cell, and run from Γ up to the wave that doubles the primitive cell. A point with * is interpolated, which is least sure for the lowest branches, and can make a real mode imaginary. A mode with * that lies below the lowest calculated one may be the interpolation's own error. Here the interpolation may well make the lowest modes too soft. Without the LO–TO splitting, its longitudinal modes may be too low at ζ = 0, and any interpolated point is less sure."]}, "run_times": {"this_property": ["Our DFT code, r²SCAN single point, 2 runs (8 atoms): 22 s (512 k-points) and 31 s (1,152 k-points) on 4 vCPUs (AMD EPYC).", "Our DFT code, r²SCAN single point, 37 runs: from 28 s (8 atoms, 512 k-points) to 7.0 min (64 atoms, 64 k-points) on 16 vCPUs (AMD EPYC), summing to 70 min.", "phonopy, phonon spectrum and thermal properties from given force constants (8 atoms): 2 s on 4 vCPUs (AMD EPYC).", "phonopy, phonon density of states from given force constants (8 atoms): 1 s on 4 vCPUs (AMD EPYC).", "phonopy, phonon dispersion from given force constants (8 atoms): 1 s on 4 vCPUs (AMD EPYC).", "Together these used 19 vCPU-hours."]}}